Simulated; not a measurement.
{"formula": "TeS", "space_group": "P1", "property": "lattice thermal conductivity", "of": {"temperature_K": 600}, "method": {"name": "the phonons' Boltzmann equation by relaxation times, with three-phonon and isotope scattering, and wave-like tunnelling between branches, on forces from r²SCAN+rVV10", "program": "The DFT code and phono3py 4.13, with our own scripts for the force constants", "known_error": "In our tests near 300 K, some in PBEsol, crystals that were too anharmonic for this method or had imaginary modes came out at 0.3 to 4 times the measured value."}, "notes": ["Te and S are ordered here on sites with like surroundings, over which a real sample may mix them at random. The conductivity is the ordered model's. Scattering by disorder is left out, so the disordered alloy's may be several times lower, above all where it mixes unlike masses.", "An element's sites are numbered in the order in which the structure lists them.", "Wavevectors q are in the reciprocal axes of the conventional cell.", "The values leave out spin–orbit coupling.", "The remaining notes are on the crystal's structure and ground state.", "Without spin–orbit coupling, a narrow gap in r²SCAN+rVV10 of a compound of Sb, Te, Hg or Tl can be too wide as well as too narrow.", "With spin–orbit coupling a gap in r²SCAN+rVV10 is usually too narrow, so it needn't be nearer the real one than the gap without."], "caution": "Some of these results are doubtful; see the notes after them.", "values": {}, "structure": {"cell": {"a": 4.274, "b": 4.384, "c": 10.332, "alpha": 89.4, "beta": 89.12, "gamma": 62.41}, "sites": [["Te", "1a", 0, 0, 0], ["Te", "1a", 0.0013, 1.0016, 0.524], ["Te", "1a", 0.7335, 0.7283, 0.3352], ["S", "1a", 0.5356, 0.1928, 0.1678], ["S", "1a", 0.5262, 0.2045, 0.6948], ["S", "1a", 0.725, 0.8136, 0.8319]], "relaxed_in": "r²SCAN+rVV10", "starting_structure": "a guess, made by putting other elements into another crystal's structure, and relaxing or resizing it with learned potentials"}, "ground_state": {"method": "r²SCAN+rVV10", "program": "dft", "energy_above_hull_meV_per_atom": 38, "magnetic_order": "none"}, "notes_on_the_results": {"notes": ["The conductivity isn't settled, since the fitted force constants give imaginary phonons, among them a long sound wave of 3i cm⁻¹ at q = (1/17, 1/17, 0) (in the Brillouin zone of P1), with 80% of its kinetic energy on Te (27% on Te2 and 26% on Te1) and 20% on S, which may be the fit's error or a real instability.", "With the imaginary modes simply left out, phono3py gives 0.79 W/(m K) at 600 K, as a mean over directions, with principal values from 0.47 to 1.2. That is by relaxation times and tunnelling, and without four-phonon scattering. It may be far off, and counts as no value. In our test in DFT, five real crystals with modes of up to 110i cm⁻¹ came out at 0.3 to 1.9 times their measured conductivities.", "A separate calculation of its harmonic spectrum, by frozen waves, found no imaginary mode at its own wavevectors."]}, "run_times": {"this_property": ["Drawing of randomly displaced supercells: 1 s on 4 vCPUs (AMD EPYC).", "r²SCAN+rVV10 single point, 182 runs: from 6 s (24 atoms, 12 k-points) to 28 s (30 atoms, 36 k-points) on 16 vCPUs (AMD EPYC), summing to 32 min.", "r²SCAN+rVV10 single point, 118 runs: from 14 s (18 atoms, 16 k-points) to 25 s (24 atoms, 8 k-points) on 4 vCPUs (AMD EPYC), summing to 36 min.", "r²SCAN DFPT permittivity and Born charges with their ground state (6 atoms, 140 k-points, further k-points of its own for the field's response): 63 s on 16 vCPUs (AMD EPYC).", "phono3py, harmonic phonons, after a fit of force constants to given forces (6 atoms, 2,023 q-points): 2.8 min on 16 vCPUs (AMD EPYC).", "phono3py, phonon Boltzmann transport by relaxation times with three-phonon scattering, after a fit of force constants to given forces (6 atoms, 2,023 q-points): 7.7 min on 16 vCPUs (AMD EPYC).", "Together these used 14 vCPU-hours."]}}